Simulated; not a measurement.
{"formula": "Cs3AuSe2", "space_group": "R-3c", "property": "spin–orbit splittings at the band edges", "method": {"name": "r²SCAN with spin–orbit coupling", "program": "dft", "known_error": "In our tests on 11 semiconductors with no atom heavier than tellurium, r²SCAN's split-off energies were typically 5% under the measured ones (in Carrier and Wei, arXiv:cond-mat/0403409), while its gaps are usually too narrow, and its spin splittings have had only one test against measurement (Sakano et al., arXiv:1205.3005)."}, "notes": ["The bands, and so the gap, were made self-consistent with spin–orbit coupling, with no atom moved.", "The crystal has an inversion, which with time reversal keeps every level twofold, so no band's spins are split.", "The remaining notes are on the crystal's structure and ground state.", "The gap in r²SCAN+rVV10 is typically 20 to 30% too narrow, by our tests.", "With spin–orbit coupling a gap in r²SCAN+rVV10 is usually too narrow, so it needn't be nearer the real one than the gap without."], "structure": {"cell": {"a": 9.743, "c": 18.889}, "sites": [["Cs", "18e", 0.2891, 0, 0.25], ["Au", "6b", 0, 0, 0], ["Se", "12c", 0, 0, 0.1287]], "relaxed_in": "r²SCAN+rVV10", "starting_structure": "a calculated one, made by putting other elements into a structure from the Materials Project or the Crystallography Open Database and relaxing it with the learned potential PET-OMat"}, "values": {"r²SCAN_gap_without_the_coupling_eV": 2.35, "r²SCAN_gap_with_the_coupling_eV": 2.22, "valence_top_at": "Γ", "conduction_bottom_at": "Γ", "valence_spin_splitting_meV": 0, "valence_spin_splitting_coefficient_α_eV_Å": 0, "conduction_spin_splitting_meV": 0, "conduction_spin_splitting_coefficient_α_eV_Å": 0}, "ground_state": {"method": "r²SCAN+rVV10", "program": "dft", "energy_above_hull_meV_per_atom": 0, "magnetic_order": "none"}, "notes_on_the_results": {"notes": ["Without the coupling, neither edge is a threefold level that lies clear of the other bands, so no split-off energy is given."]}, "run_times": {"this_property": ["r²SCAN single point, 2 runs (12 atoms): 15 s (3×3×3 k-mesh) and 26 s (80 k-points) on 4 vCPUs (Intel Xeon).", "r²SCAN single point with band energies (12 atoms, 3×3×3 k-mesh, bands at 35 k-points): 12 s on 16 vCPUs (Intel Xeon).", "r²SCAN single point with band energies (12 atoms, 3×3×3 k-mesh, bands at 3 k-points): 11 s on 4 vCPUs (Intel Xeon).", "r²SCAN+SOC single point with band energies (12 atoms, 3×3×3 k-mesh, with a search for the band edges over many further k-points): 21 s on 16 vCPUs (Intel Xeon).", "Together these used 12 vCPU-minutes."]}}